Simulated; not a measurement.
{"formula": "La2YCuS5", "space_group": "Pnma", "property": "spin–orbit splittings at the band edges", "method": {"name": "r²SCAN with spin–orbit coupling", "program": "dft", "known_error": "In our tests on 11 semiconductors with no atom heavier than tellurium, r²SCAN's split-off energies were typically 5% under the measured ones (in Carrier and Wei, arXiv:cond-mat/0403409), while its gaps are usually too narrow, and its spin splittings have had only one test against measurement (Sakano et al., arXiv:1205.3005)."}, "notes": ["The bands, and so the gap, were made self-consistent with spin–orbit coupling, with no atom moved.", "The crystal has an inversion, which with time reversal keeps every level twofold, so no band's spins are split.", "The remaining notes are on the crystal's structure and ground state.", "r²SCAN puts Cu's and Ag's filled d levels too high, so such a compound's gap is typically 0.6 to 1.1 eV too narrow, and can close."], "structure": {"cell": {"a": 11.828, "b": 3.983, "c": 17.043}, "sites": [["La", "4c", 0.0253, 0.25, 0.1758], ["La", "4c", 0.3691, 0.25, 0.0997], ["Y", "4c", 0.3021, 0.25, 0.8648], ["Cu", "4c", 0.413, 0.25, 0.4993], ["S", "4c", 0.0111, 0.25, 0.6986], ["S", "4c", 0.0929, 0.25, 0.9278], ["S", "4c", 0.1139, 0.25, 0.4653], ["S", "4c", 0.2638, 0.25, 0.2705], ["S", "4c", 0.313, 0.25, 0.6128]], "relaxed_in": "r²SCAN", "starting_structure": "a guess, made by putting other elements into another crystal's structure, and relaxing or resizing it with learned potentials"}, "values": {"r²SCAN_gap_without_the_coupling_eV": 0.9, "r²SCAN_gap_with_the_coupling_eV": 0.89, "valence_top_at": "Γ", "conduction_bottom_at": "Γ", "valence_spin_splitting_meV": 0, "valence_spin_splitting_coefficient_α_eV_Å": 0, "conduction_spin_splitting_meV": 0, "conduction_spin_splitting_coefficient_α_eV_Å": 0}, "ground_state": {"method": "r²SCAN", "program": "dft", "energy_above_hull_meV_per_atom": 0, "magnetic_order": "none"}, "notes_on_the_results": {"notes": ["Without the coupling, neither edge is a threefold level that lies clear of the other bands, so no split-off energy is given."]}, "run_times": {"this_property": ["r²SCAN+SOC single point with band energies (36 atoms, 20 k-points, with a search for the band edges over many further k-points): 65 s on 16 vCPUs (AMD EPYC)."]}}